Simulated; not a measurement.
{"formula": "ZnTe", "space_group": "P6_3mc", "property": "phonon-limited carrier mobility", "of": {"carriers": "holes"}, "method": {"name": "Iterated Boltzmann equation with all phonons and electron–phonon matrix elements in PBEsol at the structure given, dipoles and quadrupoles included, on bands that our own script fitted to HSE06's, with spin–orbit coupling in the bands but not in the permittivities", "program": "ABINIT 10.8.3, and our DFT code for HSE06's bands", "known_error": "It leaves out defects, dopants and two-phonon scattering, and in our tests on ten mobilities it gave 0.7 to 3.2 times the measured value, and typically 1.7 times."}, "notes": ["The conductivity mass is the harmonic mean over three axes.", "Values without an axis are means over directions.", "The acoustic phonons' share is that of the resistivity's mean over directions, on the coarser mesh of wavevectors.", "The remaining notes are on the crystal's structure and ground state.", "A real form can lie above another if it is made at high pressure or temperature. DFT can also misrank two forms, as r²SCAN puts rutile above anatase, and hcp Co above bcc.", "The gap in r²SCAN+rVV10 is typically 20 to 30% too narrow, by our tests.", "With spin–orbit coupling a gap in r²SCAN+rVV10 is usually too narrow, so it needn't be nearer the real one than the gap without."], "caution": "Some of these results are doubtful; see the notes after them.", "values": {"drift_mobility_300K_cm2_per_V_s": 170, "drift_mobility_by_axis_300K_cm2_per_V_s": {"a": 210, "c": 93}, "weighted_mobility_300K_cm2_per_V_s": 49, "diffusion_coefficient_300K_cm2_per_s": 4.4, "momentum_relaxation_time_300K_fs": 49, "acoustic_branches_share_of_resistance_to_nearest_5_percent": 5, "conductivity_mass_300K_in_electron_masses": 0.5, "conductivity_mass_by_axis_300K_in_electron_masses": {"a": 0.4, "c": 1.0}, "density_of_states_mass_of_all_valleys_300K_in_electron_masses": 0.43, "effective_density_of_states_300K_1e19_per_cm3": 0.72, "modelled_seebeck_coefficient_at_1e18_per_cm3_300K_microvolt_per_K": 370, "modelled_highest_power_factor_300K_microwatt_per_cm_K2": 9.3, "electronic_permittivity": 7.5, "static_permittivity": 9.8, "highest_phonon_energy_meV": 26}, "structure": {"cell": {"a": 4.288, "c": 7.066}, "sites": [["Zn", "2b", "1/3", "2/3", 0], ["Te", "2b", "1/3", "2/3", 0.3732]], "relaxed_in": "r²SCAN+rVV10", "starting_structure": "a measured one from the Crystallography Open Database"}, "ground_state": {"method": "r²SCAN+rVV10", "program": "our DFT code", "energy_above_hull_meV_per_atom": 6, "magnetic_order": "none"}, "notes_on_the_results": {"notes": ["The holes lie in one valley at Γ.", "The permittivities are PBEsol's, with its gap widened by 1.10 eV, as much as HSE06 widens it between PBEsol's edges. 1/ε∞ − 1/ε₀, together with the polar phonons' energy, sets how strongly those of long wavelength scatter. At shorter wavelengths the scattering keeps more of PBEsol's own screening.", "The Seebeck coefficient and the power factor are from a model with these carriers alone, in which the conductivity is a power of the energy, fitted to the Boltzmann equation's solution. The power factor is the highest within the doping that the model covers, at about 2 × 10¹⁹ per cm³. The model leaves out scattering by dopants, screening by their carriers, and phonon drag. In our tests on 19 samples of seven crystals, within the doping that it covers, it gave 0.3 to 1.4 times the measured Seebeck coefficients, and typically 0.8 times. It gave 1.2 to 6 times four measured power factors. With a third as many wavevectors the power factor is 11% higher.", "With PBEsol's own bands (conductivity mass 0.47 mₑ) and electronic permittivity (9.2), the mobility would be about 1.4 times as high. With a third as many wavevectors for the carriers, the mobility is 14% higher, so a finer mesh would probably lower it further. That is for the mean. The coarser mesh gives 240 in the basal plane and 98 along c.", "The remaining notes are on the crystal's structure and ground state.", "The crystal lies 6 meV per atom above another structure of this formula, a measured one (COD 1523214) in space group F-43m."]}, "run_times": {"this_property": ["ABINIT, PBEsol search for band valleys with its ground state (4 atoms, bands with spin–orbit coupling): 6.6 min on 32 vCPUs (Intel Xeon).", "ABINIT, PBEsol DFPT electron–phonon coupling with its ground state and iterative Boltzmann mobilities (4 atoms, 48-point q-mesh, k-meshes up to 72×72×30 near the band edge, bands with spin–orbit coupling): 47 min on 60 vCPUs (AMD EPYC)."]}}